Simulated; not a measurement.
{"formula": "BaIn2Te4", "space_group": "Cccm", "property": "lattice thermal conductivity", "of": {"temperature_K": 300}, "method": {"name": "the phonons' Boltzmann equation with three-phonon, four-phonon and isotope scattering, and wave-like tunnelling between branches, on forces from r²SCAN+rVV10", "program": "The DFT code, phono3py 4.13 and FourPhonon 1.3, with our own scripts for the force constants", "known_error": "In our test of r²SCAN near 300 K on 44 crystals that are bonded in three dimensions, it lay typically 13% above single crystals' measured values and 50% above polycrystals', and one in ten was off by a factor of 2."}, "notes": ["The crystal is taken as perfectly ordered, and any mixing of its elements on one kind of site, as in a solid solution, would usually lower the conductivity, and greatly if their masses differ widely.", "The conductivity is a mean over directions, for the perfect lattice as it is at 0 K, whether or not that survives to this temperature.", "The force constants were fitted to the forces in 100 randomly displaced supercells, with Born charges found by perturbation theory with r²SCAN.", "The strongest bonds set the cubic forces' share, which says little of a loosely held atom.", "The carriers' medians are weighted by the heat that each mode carries, and that of the free path needn't be the product of the other two. These medians follow whichever modes still carry the heat, so more scattering can raise them.", "Branches are counted from the lowest at each wavevector.", "The phonons' mesh has 550 wavevectors, and a listed mode's share of the heat is that of all its equivalent wavevectors together. The modes nearest Γ also stand for the longer waves that the mesh misses, so their shares, and those of the lowest frequencies, depend on the mesh.", "Tunnelling between branches is in the conductivity, and is left out of the shares of the heat and of the medians.", "The grains' walls are taken to scatter every phonon. The values by axis within one grain have the bulk crystal's tunnelling.", "An element's sites are numbered in the order in which the structure lists them.", "Wavevectors q are in the reciprocal axes of the conventional cell.", "The values leave out spin–orbit coupling.", "The remaining notes are on the crystal's structure and ground state.", "The gap in r²SCAN+rVV10 is typically 20 to 30% too narrow, by our tests.", "With spin–orbit coupling a gap in r²SCAN+rVV10 is usually too narrow, so it needn't be nearer the real one than the gap without."], "structure": {"cell": {"a": 7.177, "b": 12.089, "c": 12.185}, "sites": [["Ba", "4a", 0, 0, 0.25], ["In", "8l", 0.0017, 0.2611, 0], ["Te", "8k", 0.25, 0.25, 0.1787], ["Te", "8l", 0.2343, 0.9284, 0]], "relaxed_in": "r²SCAN+rVV10", "starting_structure": "a calculated one from the Materials Project"}, "values": {"conductivity_W_per_m_K": 1.5, "conductivity_by_axis_W_per_m_K": {"a": 2.0, "b": 1.2, "c": 1.2}, "isotopically_pure_conductivity_W_per_m_K": 1.5, "conductivity_in_100_nm_grains_W_per_m_K": 1.0, "conductivity_by_axis_within_one_100_nm_grain_W_per_m_K": {"a": 1.4, "b": 0.89, "c": 0.8}, "frequency_below_which_heat_is_carried_in_100_nm_grains_cm-1": {"50%": 32, "90%": 83}, "percent_of_heat_by_the_lowest_three_branches_in_100_nm_grains": 51, "lattice_thermal_diffusivity_mm2_per_s": 1.4, "isochoric_heat_capacity_MJ_per_m3_K": 1.07, "heat_carriers": {"median_free_path_nm": 30, "median_speed_km_per_s": 1.4, "median_lifetime_ps": 20, "percent_of_heat_capacity_that_carries_half_the_heat": 1.4}, "frequency_below_which_heat_is_carried_cm-1": {"50%": 27, "90%": 73}, "percent_of_heat_by_frequency_cm-1": {"0 to 20": 37, "20 to 30": 22, "30 to 40": 13, "40 to 50": 6, "50 to 60": 7, "60 to 70": 4, "70 to 80": 4, "80 to 90": 2, "90 to 100": 1, "over 100": 5}, "percent_of_heat_by_branch": {"1": 19, "2": 22, "3": 22, "4": 4, "5": 5, "6": 1, "7 to 42": 27}, "modes_that_carry_the_most_heat": [{"branch": 3, "at": "q = (1/11, 0, 0)", "equivalent_wavevectors": 2, "frequency_cm-1": 13, "speed_km_per_s": 3.1, "lifetime_ps": 160, "percent_of_heat": 4.5}, {"branch": 3, "at": "q = (1/11, 0, 1/5)", "equivalent_wavevectors": 4, "frequency_cm-1": 18, "speed_km_per_s": 2.6, "lifetime_ps": 52, "percent_of_heat": 2.2}, {"branch": 3, "at": "q = (1/11, 1/5, 1/5)", "equivalent_wavevectors": 8, "frequency_cm-1": 23, "speed_km_per_s": 2.5, "lifetime_ps": 27, "percent_of_heat": 2.0}, {"branch": 2, "at": "q = (1/11, 0, 1/5)", "equivalent_wavevectors": 4, "frequency_cm-1": 12, "speed_km_per_s": 1.7, "lifetime_ps": 100, "percent_of_heat": 2.0}, {"branch": 2, "at": "q = (1/11, 1/5, 0)", "equivalent_wavevectors": 4, "frequency_cm-1": 12, "speed_km_per_s": 1.6, "lifetime_ps": 97, "percent_of_heat": 1.7}, {"branch": 3, "at": "q = (0, 0, 1/5)", "equivalent_wavevectors": 2, "frequency_cm-1": 15, "speed_km_per_s": 2.6, "lifetime_ps": 60, "percent_of_heat": 1.7}, {"branch": 3, "at": "q = (0, 1/5, 0)", "equivalent_wavevectors": 2, "frequency_cm-1": 15, "speed_km_per_s": 2.6, "lifetime_ps": 59, "percent_of_heat": 1.7}, {"branch": 3, "at": "q = (1/11, 1/5, 0)", "equivalent_wavevectors": 4, "frequency_cm-1": 20, "speed_km_per_s": 2.8, "lifetime_ps": 31, "percent_of_heat": 1.6}], "heat_capacity_weighted_anharmonic_linewidth_percent_of_frequency": 1.7, "cubic_forces_at_classical_thermal_displacements_percent_of_harmonic": 21, "four_phonon_percent_of_heat_carrying_phonons_scattering": 9, "tunnelling_percent_of_conductivity": 5}, "ground_state": {"method": "r²SCAN+rVV10", "program": "dft", "energy_above_hull_meV_per_atom": 0, "magnetic_order": "none"}, "notes_on_the_results": {"notes": ["The conductivity would be 10% higher without four-phonon scattering, and 1% lower in the relaxation-time approximation.", "Our own correction for the longest sound waves, which phono3py's mesh samples poorly, gives 10% of the conductivity.", "Tunnelling isn't calculated again for the mean values without four-phonon scattering, with one isotope of each element and in grains, but is held at 0.07 W/(m K).", "By the fitted force constants, the lowest optical mode at Γ is 31 cm⁻¹, with 53% of its kinetic energy on Ba and 45% on Te (26% on Te1 and 19% on Te2); and the lowest mode of the waves that double the cell, at q = (0, 0, 1/2), is 19 cm⁻¹, with 60% of its kinetic energy on Te (31% on Te1 and 29% on Te2), 25% on In and 15% on Ba. Under 40 cm⁻¹ the fit can be off by tens of cm⁻¹, and can hide a weak instability.", "A separate calculation of its harmonic spectrum, by frozen waves, found no imaginary mode at its own wavevectors."]}, "run_times": {"this_property": ["Drawing of randomly displaced supercells: 1 s on 4 vCPUs (AMD EPYC).", "r²SCAN+rVV10 single point, 104 runs: from 13 s (42 atoms, 6 k-points) to 77 s (70 atoms, 4 k-points) on 16 vCPUs, summing to 43 min.", "r²SCAN DFPT permittivity and Born charges with their ground state (14 atoms, 48 k-points, further k-points of its own for the field's response): 86 s on 16 vCPUs (AMD EPYC).", "phono3py and FourPhonon, phonon Boltzmann transport with three-phonon scattering and randomly sampled four-phonon processes, after a fit of force constants to given forces (14 atoms, 550 three-phonon q-points): 4.7 min on 16 vCPUs (Intel Xeon).", "Together these used 13 vCPU-hours."]}}